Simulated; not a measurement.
{"formula": "WOCl4", "space_group": "I4", "property": "the electronic and static permittivities, Born charges and optical vibrations at Γ", "method": {"name": "the dielectric response, starting from the crystal as relaxed in PBE+D3", "program": "our DFT code", "run_in": "PBE+D3", "as_run": ["Our DFT code calculated the response to a field and the vibrations at Γ by perturbation theory in PBE+D3, for the relaxed crystal."], "by_quantity": ["birefringence: PBE+D3, of the electrons alone, at long wavelengths; in size", "refractive index: PBE+D3, of the electrons alone, at long wavelengths"], "in_general": "Perturbation theory gives the electronic permittivity and, except in most magnets, the Born charges. Where it can't take the ground state's functional, another stands in. Harmonic vibrations give the ions' part. Against measurements, r²SCAN's electronic permittivity was typically 5% off (HSE06's 2%), at worst 31% high or 66% low, and the top frequency 3%. Across 120 crystals, r²SCAN's static permittivity was typically 4% off below 20, and 21% above. Our DFT code gives the electrons' response and force constants. A repeat uses VASP. Our own scripts take slopes where runs give only forces or Berry phases, impose symmetry and sum rules, find the modes, and apply Gonze and Lee's formulas."}, "notes": ["Our DFT code calculated the response to a field and the vibrations at Γ by perturbation theory in PBE+D3, for the relaxed crystal."], "caution": "Some of these results are doubtful; see the notes after them.", "values": {"electronic_permittivity": 4.28, "static_permittivity": 6.0, "refractive_index": 2.068, "birefringence": 0.079, "lowest_optical_vibration_at_Γ_in_cm⁻¹": 73, "highest_vibration_at_Γ_without_the_longitudinal_shift_in_cm⁻¹": 791, "highest_vibration_at_Γ_with_the_longitudinal_shift_in_cm⁻¹": 885}, "structure": {"cell": {"a": 8.517, "c": 3.927}, "sites": [["W", "2a", 0, 0, 0], ["O", "2a", 0, 0, 0.4445], ["Cl", "8c", 0.0691, 0.741, 0.9268]], "relaxed_in": "PBE+D3", "starting_structure": "a measured one from the Crystallography Open Database"}, "notes_on_the_results": {"notes": ["Electronic permittivity ε∞, with the ions held: 4.38 in the plane of a and b and 4.06 along c, with a mean of 4.28. Well below the gap and above the vibrations, the mean gives a refractive index of 2.068, and the birefringence is 0.079, with the lower index for a field along c.", "Born charges in e, as means over directions: W +5.80, O −2.10 (principal values −5.17, −0.56 and −0.56), Cl −0.93 (principal values −2.07, −0.42 and −0.29). For a shift and a field along c they are +6.39, −5.17 and −0.31.", "Static permittivity, with the ions free and the cell held: 6.15 in the plane of a and b and 5.76 along c, with a mean of 6.02. Of the 1.74 that the ions add to the mean, 0.49 comes from the vibration at 329 cm⁻¹ (kinetic energy 65% O, 22% W and 12% Cl), 0.34 from that at 791 cm⁻¹ (94% O) and 0.32 from that at 355 cm⁻¹ (68% Cl and 25% O). The lowest vibration that adds 0.1 or more is at 139 cm⁻¹ (85% Cl and 13% W), and adds 0.30. The polar vibrations' mean frequency, weighted by what each adds and taken over inverse squares, is 230 cm⁻¹. That leaves out those under 139 cm⁻¹, which together add only 0.07.", "Optical vibrations at Γ, without the longitudinal shift, in cm⁻¹: 73*, 107, 125* (×2), 139* (×2), 159*, 210, 319, 329* (×2), 355* (×2), 386*, 791*. Those marked * are infrared-active. The lowest one's kinetic energy is 100% Cl, and the highest one's 94% O. With the field that a long polar wave brings, the highest frequency in any direction is 885 cm⁻¹."], "on_the_method": {"caveats": ["D3's coefficients change steeply with this crystal's size, which may have given it a false cell, energy, modulus or magnetic order."]}}, "run_times": {"this_calculation": ["Our DFT code, PBE+D3 DFPT Γ-point phonons, permittivity and Born charges with their ground state (6 atoms, 160 k-points, 640-point k-mesh for the field's response in a reduced basis): 36 s on 16 vCPUs (AMD EPYC)."]}}